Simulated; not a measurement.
{"formula": "Nb4AuC2Sb", "space_group": "P-6m2", "property": "Mössbauer parameters", "of": {"nucleus": "121Sb"}, "method": {"name": "r²SCAN", "program": "dft", "known_error": "In our tests its isomer shifts missed 16 measured ones by 0.5 mm/s on average, and its quadrupole couplings missed 83 measured ones of various elements, three of them Sb's, by 10% in the median."}, "notes": ["The parameters are for atoms at rest. Velocities are for the γ ray of 37.13 keV. The coupling is eQVzz, for the ground level's tabulated quadrupole moment Q of −543 mb (Stone, IAEA, INDC(NDS)-0833, 2021).", "The isomer shift is against InSb, from the density at the nucleus by a straight line that is fitted to the measured shifts of 16 sites. In our tests that line put InSb itself at +0.47 mm/s, and not at zero. How well it ranks similar crystals hasn't been tested.", "Spin–orbit coupling is left out, which can move the gradients at and beside Au and Sb. In our tests it moved some heavy elements' by next to nothing, and Bi's in Bi₂Se₃ by over half."], "structure": {"cell": {"a": 3.281, "c": 13.266}, "sites": [["Nb", "2g", 0, 0, 0.3353], ["Nb", "2h", "1/3", "2/3", 0.1648], ["Au", "1a", 0, 0, 0], ["C", "2i", "2/3", "1/3", 0.2481], ["Sb", "1d", "1/3", "2/3", 0.5]], "relaxed_in": "r²SCAN", "starting_structure": "a calculated one from the Open Quantum Materials Database"}, "values": {"sites": {"Sb": {"isomer_shift_mm_per_s": 0.63, "quadrupole_coupling_mm_per_s": 6.77, "Vzz_1e21_V_per_m2": -15.4, "asymmetry": 0, "Vzz_axis": "along c"}}}, "ground_state": {"method": "r²SCAN", "program": "dft", "energy_above_hull_meV_per_atom": 52, "magnetic_order": "none"}, "notes_on_the_results": {"notes": ["By Löwdin's projections, Sb's valence shell holds 1.52 s and 3.47 p electrons, of which the p orbital along the axis of Vzz holds 1.27 electrons, and the two across it 1.10 each on average. These counts move charge from anions to cations, so they compare only between sites with like neighbours, and to about 0.03 electron. In our tests an imbalance of under 0.2 electron followed the gradient poorly. In a few test crystals an s electron was worth about −19 mm/s of shift, and a p electron +1."]}, "run_times": {"this_property": ["r²SCAN single point with electric field gradients (8 atoms, 4,375 k-points): 17 s on 16 vCPUs (AMD EPYC).", "r²SCAN single point with electric field gradients (8 atoms, 1,805 k-points): 27 s on 4 vCPUs (AMD EPYC).", "r²SCAN single point (8 atoms, 900 k-points): 28 s on 4 vCPUs (AMD EPYC).", "Together these used 8.2 vCPU-minutes."]}}